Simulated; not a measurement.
{"formula": "Ca3AuIn2", "space_group": "P4/mmm", "property": "relaxed structure and formation energy", "method": {"name": "r²SCAN", "program": "dft", "known_error": "On alloys and other crystals with few anions or none in our tests, it missed measured formation enthalpies by 0.05 eV per atom and volumes by 1.5% on average. Its competing phases and elements may have used any of our builds. Put on one zero, their energies agreed within 0.13 meV per atom in nine of ten, but about one magnetic run in fifty ended in another state."}, "notes": ["The values with spin–orbit coupling rest on a further run, with no atom moved. All the others leave it out.", "The hull is built from a list of measured and predicted phases of these elements, in the same method. Most of those were relaxed by a learned potential and then loosely by DFT, which in a few left the potential's cell as it was.", "In our tests the cohesive energies of 22 transition metals missed by 0.4 eV per atom on average, and a compound carries its elements' errors in proportion.", "The states at the Fermi level are averaged over about 0.1 eV.", "A label such as Ca1 counts that element's sites, in the structure's order.", "The formation energy is relative to fcc Ca, fcc Au and tetragonal In.", "Our list of phases has no other structure of this formula, so none was compared."], "values": {"formation_energy_eV_per_atom": -0.648, "energy_above_hull_meV_per_atom": 27, "cohesive_energy_eV_per_atom": 3.06, "band_gap_eV": 0.0, "states_at_fermi_level_per_eV_per_atom": 0.55, "unenhanced_sommerfeld_coefficient_mJ_per_K2_per_mol_of_atoms": 1.3, "density_g_per_cm3": 5.69, "volume_Å3_per_atom": 26.61, "magnetic_order": "none", "formation_energy_with_spin_orbit_eV_per_atom": -0.653, "band_gap_with_spin_orbit_eV": 0.0, "states_at_fermi_level_with_spin_orbit_per_eV_per_atom": 0.5, "dimensions_of_bonding": 3, "is_polar": false, "nearest_neighbours_Å": {"Ca–Au": 3.15, "Ca–In": 3.3}, "neighbours": {"Ca1": "8 In at 3.30 Å and 4 Ca at 3.70 Å", "Ca2": "4 Au at 3.15 Å, 4 In at 3.34 Å and 5 Ca (1 at 3.50 and 4 at 3.70 Å)", "Au": "8 Ca at 3.15 Å [cube]", "In": "8 Ca (4 at 3.30 and 4 at 3.34 Å) and 4 In at 3.70 Å"}, "shortest_distances_of_other_pairs_Å": {"Au–Au": 3.7, "Au–In": 3.82}, "lowest_mixture_of_other_formulas": [{"formula": "CaIn", "space_group": "I4/mmm", "share_of_atoms": 0.667, "formation_energy_eV_per_atom": -0.586, "structure_is_from": "the Materials Project"}, {"formula": "CaAu", "space_group": "P2_1/m", "share_of_atoms": 0.333, "formation_energy_eV_per_atom": -0.853, "structure_is_by_analogy": true}], "energy_above_that_mixture_meV_per_atom": 27}, "structure": {"cell": {"a": 3.7, "c": 11.658}, "sites": [["Ca", "1a", 0, 0, 0], ["Ca", "2g", 0, 0, 0.3499], ["Au", "1d", 0.5, 0.5, 0.5], ["In", "2h", 0.5, 0.5, 0.172]], "relaxed_in": "r²SCAN", "before_relaxation": {"source": "a calculated one from the Alexandria database", "space_group": "P4/mmm", "cell": {"a": 3.801, "c": 11.271}, "sites": [["Ca", "1a", 0, 0, 0], ["Ca", "2g", 0, 0, 0.3468], ["Au", "1d", 0.5, 0.5, 0.5], ["In", "2h", 0.5, 0.5, 0.1686]]}}, "notes_on_the_results": {"notes": ["DFT reaches this structure both by itself and after a learned potential has taken the relaxation's first steps. No distortion of lower symmetry was looked for, except any that an order of spins or orbitals brings, so the crystal may be unstable against one.", "No moments survive from a start with parallel spins."]}, "run_times": {"relaxation_and_ground_state": ["The learned potential PET-MAD, first guess at the structure, which DFT may not use (6 atoms): 13 s on 4 vCPUs (AMD EPYC).", "r²SCAN single point, 5 runs (6 atoms): from 7 s (50 k-points, spin-polarised) to 12 s (588 k-points) on 4 vCPUs (AMD EPYC), summing to 46 s.", "r²SCAN relaxation, 2 runs (6 atoms, 5 steps): 11 s (100 k-points) and 18 s (256 k-points) on 4 vCPUs (AMD EPYC).", "r²SCAN single point with band energies (6 atoms, 288 k-points, bands at 149 k-points): 19 s on 4 vCPUs (AMD EPYC).", "r²SCAN single point with density of states (6 atoms, 128 k-points, 1,024-point k-mesh for the density of states): 16 s on 4 vCPUs (AMD EPYC).", "r²SCAN+SOC single point with density of states (6 atoms, 128 k-points, 1,024-point k-mesh for the density of states): 16 s on 16 vCPUs (AMD EPYC).", "Together these used 12 vCPU-minutes."]}}